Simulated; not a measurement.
{"formula": "Ba2MgBi2", "space_group": "Cmc2_1", "property": "point defect", "of": {"defect": "Bi vacancy", "site": ["Bi", "4a", 0, 0.4372, 0.7929]}, "method": {"name": "HSE06 supercell at one k-point, with the atoms held where r²SCAN+rVV10 left them after a search in PBEsol, and corrected for its size", "program": "VASP 6.6.1, with our DFT code for the band gap and the permittivities, and pydefect 0.10.1 for the correction", "known_error": "Seven anion vacancies' levels were 0.5 eV from measured ones on average."}, "notes": ["Charges from +3 to −1 were calculated, in a supercell of 50 atoms whose images lie 12.9 Å apart. There, at one mean-value k-point, away from Γ, VASP relaxed twelve defect structures with PBEsol, and then, with r²SCAN+rVV10, the best at each charge that the defect held. A relaxation stops, often at its first step in the second functional, once it is predicted to gain under 4 meV more in the first or 8 meV in the second, and that gain is counted. One that runs out of steps may have up to 50 meV left. The size correction (after Kumagai and Oba) uses a static permittivity of 16.1 to 16.4 by axis. Of two sites it is on the one that is lowest at a charge of +3, by 0.26 eV in PBEsol. Its other charges were started only there, and on another site its levels may differ.", "A shallow level's depth isn't the hybrid's own, since the model takes its mass and permittivity from the study in r²SCAN.", "The remaining notes are on the crystal's structure and ground state.", "The ground state's two gaps alone don't show whether spin–orbit coupling has inverted the bands.", "Without spin–orbit coupling, the gap in r²SCAN+rVV10 of a compound of Pb, Bi or Po can be far wider than the real one, as it is in PbTe and Bi₂Te₃.", "With spin–orbit coupling a gap in r²SCAN+rVV10 is usually too narrow, unless the bands are inverted, so it needn't be nearer the real one than the gap without."], "caution": "Some of these results are doubtful; see the notes after them.", "values": {"host_band_gap_eV": 0.95, "stable_charges": [2, 1, 0], "transition_levels": [{"charges": "+2/+1", "above_valence_band_eV": 0.41, "below_conduction_band_eV": 0.54}, {"charges": "+1/0", "above_valence_band_eV": 0.95, "below_conduction_band_eV": 0.0, "kind": "shallow donor"}]}, "structure": {"cell": {"a": 4.996, "b": 18.659, "c": 8.538}, "sites": [["Ba", "4a", 0, 0.0325, 0], ["Ba", "4a", 0, 0.205, 0.3254], ["Mg", "4a", 0, 0.4076, 0.148], ["Bi", "4a", 0, 0.1686, 0.7278], ["Bi", "4a", 0, 0.4372, 0.7929]], "relaxed_in": "r²SCAN+rVV10", "starting_structure": "a calculated one from the Open Quantum Materials Database"}, "ground_state": {"method": "r²SCAN+rVV10", "program": "our DFT code", "energy_above_hull_meV_per_atom": 0, "magnetic_order": "none"}, "notes_on_the_results": {"notes": ["VASP then ran HSE06 on five of the defect's structures and on the perfect cell, with the atoms held. Those are the states that were stable in r²SCAN or might become so, and the hybrid hasn't tested any other charge. The valence-band top is the perfect cell's highest level, moved by r²SCAN's step from its k-point to the true top, and the gap of 1.0 eV is HSE06's by our DFT code. These values leave out spin–orbit coupling, which narrows the ground state's gap by 0.42 eV.", "As the Fermi level rises through the gap, the defect's charge goes from +2 to +1, then 0. (+2/+1) lies 0.41 eV above the valence-band top and 0.54 eV below the conduction-band bottom. (+1/0) is shallow: no deeper state of its electron was found, and a hydrogen-like model with a calculated band mass of 0.16 free-electron masses binds it by under 0.01 eV. No negative state was found to be stable in the gap (though the crossing (+1/−1) lies only 0.13 eV inside the conduction band).", "Counting from the valence-band top, the study from r²SCAN+rVV10's energies, in the same gap, has (+2/+1) at 0.42 eV; (+1/0) at 0.90 eV.", "At a charge of +2, with one unpaired electron and 54% of the atoms' spin on five Ba and one Bi, its 2 nearest Mg (at first 3.08 to 3.15 Å away) move about 0.4 Å outwards, and its 6 nearest Ba (at first 3.54 to 3.65 Å away) move about 0.05 Å outwards. At a charge of +1, its 2 nearest Mg (at first 3.08 to 3.15 Å away) move about 0.1 Å outwards, and its 6 nearest Ba (at first 3.54 to 3.65 Å away) move by under 0.05 Å on average.", "Another form of this crystal is 3 meV per atom lower, so this one may be unstable to a distortion that this supercell can't hold."]}, "run_times": {"this_property": ["Our DFT code, r²SCAN single point, 2 runs (10 atoms): 17 s (24 k-points) and 34 s (144 k-points) on 4 vCPUs (AMD EPYC).", "Our DFT code, r²SCAN single point with band energies (10 atoms, 60 k-points, bands at 102 k-points): 25 s on 16 vCPUs (AMD EPYC).", "Our DFT code, r²SCAN single point with band energies (10 atoms, 60 k-points, bands at 11 k-points): 23 s on 4 vCPUs (AMD EPYC).", "Our DFT code, HSE06 single point with band energies (10 atoms, 48 k-points, bands at 2 k-points): 2.0 min on 32 vCPUs (AMD EPYC).", "Our DFT code, r²SCAN single point with band energies (10 atoms, 48 k-points, bands at 4 k-points): 14 s on 4 vCPUs (Intel Xeon).", "Our DFT code, r²SCAN DFPT Γ-point phonons, permittivity and Born charges with their ground state (10 atoms, 60 k-points, 540-point k-mesh for the density and further k-points of its own for the field's response): 3.2 min on 16 vCPUs (AMD EPYC).", "pydefect, finite-size charge corrections, 17 runs: 2 to 3 s each on 4 vCPUs, summing to 45 s.", "Its runs, timed or not, include those on the perfect crystal, and the semilocal search for the defect's structures."]}}